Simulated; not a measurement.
{"formula": "C12H11ClN4O2", "space_group": "P-1", "property": "band gap", "method": {"name": "HSE06, without phonons or spin–orbit coupling, but for the values that name the coupling", "program": "dft", "known_error": ""}, "notes": ["Coordinates of k are in the reciprocal axes of the conventional cell."], "values": {"band_gap_eV": 3.69, "gap_type": "direct", "valence_top_at": "zone-boundary point k = (0.5, 0, 0)", "conduction_bottom_at": "zone-boundary point k = (0.5, 0, 0)", "least_direct_gap_eV": 3.69, "band_gap_with_spin_orbit_eV": 3.69}, "structure": {"cell": {"a": 6.533, "b": 7.211, "c": 12.919, "alpha": 98.35, "beta": 98.07, "gamma": 90.51}, "sites": [["C", "2i", 0.0296, 0.2703, 0.4802], ["C", "2i", 0.0633, 0.1866, 0.2958], ["C", "2i", 0.1279, 0.9102, 0.7211], ["C", "2i", 0.1424, 0.2739, 0.3979], ["C", "2i", 0.1438, 0.6967, 0.1179], ["C", "2i", 0.1647, 0.8192, 0.5393], ["C", "2i", 0.1747, 0.1976, 0.207], ["C", "2i", 0.244, 0.9123, 0.6388], ["C", "2i", 0.2886, 0.4708, 0.7379], ["C", "2i", 0.3491, 0.7698, 0.1017], ["C", "2i", 0.3645, 0.5858, 0.8402], ["C", "2i", 0.4229, 0.2191, 0.0371], ["H", "2i", 0.0203, 0.7644, 0.0721], ["H", "2i", 0.0884, 0.338, 0.559], ["H", "2i", 0.1115, 0.1207, 0.1303], ["H", "2i", 0.1318, 0.7296, 0.2017], ["H", "2i", 0.1211, 0.5468, 0.0907], ["H", "2i", 0.1354, 0.4137, 0.7414], ["H", "2i", 0.1908, 0.9806, 0.7994], ["H", "2i", 0.2923, 0.3455, 0.4116], ["H", "2i", 0.2826, 0.5561, 0.6745], ["H", "2i", 0.3953, 0.9811, 0.6533], ["H", "2i", 0.3921, 0.3556, 0.7214], ["O", "2i", 0.281, 0.1141, 0.9926], ["O", "2i", 0.4657, 0.8699, 0.1686], ["N", "2i", 0.2744, 0.5991, 0.924], ["N", "2i", 0.3421, 0.2994, 0.223], ["N", "2i", 0.4037, 0.7169, 0.0008], ["N", "2i", 0.4531, 0.3089, 0.1421], ["Cl", "2i", 0.3089, 0.8082, 0.4355]], "relaxed_in": "r²SCAN+rVV10", "starting_structure": "a measured one from the Crystallography Open Database"}, "ground_state": {"method": "r²SCAN+rVV10", "program": "dft", "energy_above_hull_meV_per_atom": 301, "band_gap_eV": 2.89, "magnetic_order": "none"}, "notes_on_the_results": {"notes": ["The valence bands are as high at the zone-boundary point k = (0, 0, 0.5), to within 0.01 eV.", "The conduction bands are as low at a point near k = (0.42, 0.33, 0.17), to within 0.01 eV.", "Spin–orbit coupling doesn't change the gap in r²SCAN on this structure, and so is taken not to change HSE06's.", "The remaining notes are on the crystal's structure and ground state.", "Its volume ends 6% smaller than in the measured structure from which it began. The calculation leaves out thermal and zero-point expansion."]}, "run_times": {"this_property": ["HSE06 single point with band energies (60 atoms, 24 k-points, bands at 6 k-points): 42 s on 32 vCPUs (AMD EPYC).", "r²SCAN single point, 2 runs (60 atoms): 11 s (24 k-points) and 37 s (80 k-points) on 16 vCPUs (Intel Xeon).", "r²SCAN single point with band energies, 3 runs (60 atoms, 24 k-points): from 10 s (bands at 30 k-points) to 35 s (bands at 105 k-points) on 16 vCPUs (AMD EPYC), summing to 56 s.", "r²SCAN+SOC single point with band energies (60 atoms, 24 k-points, with a search for the band edges over many further k-points): 52 s on 16 vCPUs (Intel Xeon).", "Together these used 64 vCPU-minutes.", "Of these, the runs added for a study of the band edges with spin–orbit coupling (methods run: r²SCAN, r²SCAN+SOC) used 42 vCPU-minutes.", "A calculation may also rest on runs that weren't added for it."]}}